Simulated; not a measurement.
{"formula": "Ag2CdSiSe4", "space_group": "I-42m", "property": "point defect", "of": {"defect": "Li on Cd's site"}, "method": {"name": "r²SCAN+rVV10 supercell at one k-point, searched from several starting structures in PBEsol, corrected for its size, and set against HSE06's band edges", "program": "VASP 6.6.1, with our DFT code for the band edges and the permittivity, and pydefect 0.10.1 for the correction", "known_error": "Twenty-four acceptors' levels were 0.26 eV from measured ones on average, and mostly too deep; formation energies were 0.5 eV off for Schottky and Frenkel pairs, nearly all in halides, and a like calculation of neutral oxygen vacancies was 0.8 eV off."}, "notes": ["Charges from +1 to −1 were calculated, in a supercell of 48 atoms whose images lie 11.0 Å apart. There, at one mean-value k-point, away from Γ, VASP relaxed nine defect structures with PBEsol, and then, with r²SCAN+rVV10, the best at each charge that the defect held. A relaxation stops, often at its first step in the second functional, once it is predicted to gain under 4 meV more in the first or 8 meV in the second, and that gain is counted. One that runs out of steps may have up to 50 meV left. The size correction (after Kumagai and Oba) uses a static permittivity of 9.1 to 10.7 by axis.", "Only the nearest neighbours are listed, so longer bonds may be left out.", "The remaining notes are on the crystal's structure and ground state.", "Another structure of this formula, one from our own calculations in space group I-4, lies 12 meV per atom below the crystal.", "r²SCAN+rVV10 puts Cu's and Ag's filled d levels too high, so such a compound's gap is typically 0.6 to 1.1 eV too narrow, and can close."], "caution": "Some of these results are doubtful; see the notes after them.", "values": {"host_band_gap_eV": 1.4, "stable_charges": [0, -1], "further_charges_may_be_stable": true, "transition_levels": [{"charges": "0/-1", "above_valence_band_eV": null, "below_conduction_band_eV": null}], "formation_energy_with_fermi_level_at_valence_band_top_eV": {"0": null, "-1": 0.7}, "formation_energy_with_fermi_level_in_mid_gap_eV": 0.0, "growth_for_these_energies": {"favours_the_defect": "most", "chemical_potentials_from_elements_at_0_K_eV": {"Li": -2.3, "Cd": -1.49}, "in_equilibrium_with": ["the phases into which the crystal would decompose, in its place", "solid SiSe₂ (structure by analogy)", "solid Ag₈SiSe₆ from Alexandria", "solid Cd₄SiSe₆ from the Materials Project", "solid AgSe₂ (structure by analogy)", "solid Li₂CdSiSe₄ from Alexandria"]}}, "structure": {"cell": {"a": 5.805, "c": 12.01}, "sites": [["Ag", "4d", 0, 0.5, 0.25], ["Cd", "2a", 0, 0, 0], ["Si", "2b", 0, 0, 0.5], ["Se", "8i", 0.2217, 0.2217, 0.3846]], "relaxed_in": "r²SCAN+rVV10", "starting_structure": "a calculated one, made by putting other elements into a structure from the Materials Project or the Crystallography Open Database and relaxing it with the learned potential PET-OMat"}, "ground_state": {"method": "r²SCAN+rVV10", "program": "our DFT code", "energy_above_hull_meV_per_atom": 30, "magnetic_order": "none"}, "notes_on_the_results": {"notes": ["Aligned by the mean electrostatic potential, HSE06's valence-band top lies 0.38 eV below r²SCAN+rVV10's, and its conduction-band bottom 0.26 eV above r²SCAN+rVV10's, whose gap is 0.76 eV with the supercell's settings. Unless it is said below, a deep level stays put while those edges move, so its depth changes by that edge's shift.", "The level (0/−1) isn't settled: at a charge of 0, the search for a trapped hole found only one that has at most a quarter of its orbital on any one atom, and whose depth this method can't give. It isn't known whether the defect can turn positive.", "At a charge of −1, it has 4 Se at 2.60 Å, where Cd had 4 Se at 2.67 Å.", "These energies put the crystal 30 meV per atom above its competing phases of other formulas, which is within the functional's error, so it is taken as level with them, which narrows the chemical potentials' range or fixes them.", "These further numbers aren't settled. By r²SCAN+rVV10's own states, at +1, 0 and −1, (0/−1) lies 0.03 eV inside the valence band. A carrier in a wide orbital is counted from its band edge there, and moves with it from r²SCAN to HSE06. The energy of a hole in a wide orbital depends on the cell. At its one k-point, the perfect crystal's highest filled level lies 0.23 eV below the valence-band top. At a charge of 0 the search for a trapped hole found one that is bound by 0.13 eV, but only 20% of it lies on its leading atom. The distortion that traps the hole costs 0.22 eV, so that its light would peak at 1.04 eV.", "These numbers aren't settled, and are only for information. With the Fermi level at the valence-band top, the formation energy came out at 0.60 eV or less at a charge of 0. A bound isn't a run's energy, but that of the next charge with a weakly bound carrier added.", "With the Fermi level at the valence-band top, the formation energy is 1.07 eV at a charge of +1. By these runs that charge is never stable, and in a larger cell the defect may not keep it.", "With the Fermi level less than 0.70 eV below the conduction-band bottom its energy is below zero, so it would form until it had pushed the Fermi level back."]}, "run_times": {"this_property": ["Our DFT code, r²SCAN single point, 2 runs (8 atoms): 8 s (200 k-points) and 9 s (75 k-points) on 4 vCPUs.", "Our DFT code, r²SCAN single point with band energies, 3 runs (8 atoms): from 7 s (5×5×5 k-mesh, bands at 4 k-points) to 16 s (147 k-points, bands at 71 k-points) on 4 vCPUs, summing to 34 s.", "Our DFT code, HSE06 single point with band energies (8 atoms, 75 k-points, bands at 2 k-points): 79 s on 16 vCPUs (Intel Xeon).", "Our DFT code, r²SCAN DFPT Γ-point phonons, permittivity and Born charges with their ground state (8 atoms, 147 k-points, 8×8×8 k-mesh for the density and further k-points of its own for the field's response): 8.8 min on 4 vCPUs (Intel Xeon Platinum 8259CL).", "pydefect, finite-size charge corrections, 13 runs: 2 to 5 s each on 4 vCPUs (Intel Xeon), summing to 37 s.", "Its runs, timed or not, include those on the perfect crystal, and any on an element, but not those behind its hull of competing phases."]}}